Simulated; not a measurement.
{"material": "Fm-3m PaN(100) on Fm-3m HfC(100)", "family": "joints between two conductors", "design": {"substrate": "HfC", "film": "PaN", "fit": 1}, "method": "One abrupt interface between two stoichiometric slabs in vacuum, at 0 K, with the film strained to the substrate. Indices are on the axes of each space group's standard setting. Each crystal was relaxed beforehand in r²SCAN+rVV10 in VASP. The learned potential PET-MAD ranked its faces and endings, and with D3 chose the arrangement, and but for magnetic metals and some other magnets set the film's thinning and inner displacements and each slab's far face, which DFT holds as they are. r²SCAN+rVV10 in our DFT code (PAW, 480 eV, dipole correction) relaxed up to 6 Å on each side of the interface, and the same atoms of each slab alone, for up to three pairs of endings. The values are those of the pair with the highest work of separation less the cost of its two cuts, which is the potential's less what the bare slabs gain in DFT.", "check_against_measurements": {"summary": "The works were compared with published values for 30 pairs. The 6 pairs of solid elements, whose values rest on estimated surface energies, were 0.27 J/m² off (root mean square), but the 24 of a metal on a carbide, nitride or boride, mostly measured as liquid drops and then raised by 28% (the median by which the solid metals' calculated surface energies exceed their liquids' measured surface tensions), were 1.3 J/m² too high on average, and their differences hardly beat predicting none (1.15 against 1.26 J/m²). The work functions of 41 faces, nearly all of elements, were 0.31 eV off, and 0.11 eV too low on average. Works between other compounds, and the distance, are unchecked. About a fifth of the library was added after this comparison: most of its magnets, ordered alloys and semimetals, every crystal of over 24 atoms, and those with Pr, Nd or a noble gas.", "properties": {"work of separation": {"bar": "missed, with an error in a change of 1.18 J/m², against a bar of 0.45 and 1.44 for predicting no change", "least_change_taken_as_resolved": "1.45 J/m²"}, "contact potential": {"bar": "missed, with an error in a change of 0.41 eV, against a bar of 0.30 and 0.82 for predicting no change", "least_change_taken_as_resolved": "0.45 eV"}}}, "warnings": ["Nothing tests how far the two crystals would react in time, or whether this interface could be grown. Other faces, endings or oxygen contents can give very different values."], "substrate": {"formula": "HfC", "space_group": "Fm-3m", "lattice_lengths_A": [4.632, 4.632, 4.632], "face": "(100)", "cells_in_the_ending": 1, "outer_planes_before_relaxing": "HfC, HfC at 2.3 Å", "on_the_relaxed_bare_face": "each element's outermost atom lies at a depth of 0.0 Å for C and 0.0 Å for Hf", "bare_work_function_eV": 3.97}, "film": {"formula": "PaN", "space_group": "Fm-3m", "lattice_lengths_A": [4.935, 4.935, 4.935], "face": "(100)", "cells_in_the_ending": 1, "outer_planes_before_relaxing": "PaN, PaN at 2.5 Å", "on_the_relaxed_bare_face": "each element's outermost atom lies at a depth of 0.0 Å for N and 0.1 Å for Pa", "note": "The lattice lengths are the unstrained crystal's, and the bare levels the strained film's.", "bare_work_function_eV": 2.7}, "fit": "4 cells of PaN(100) on 5 of HfC(100), with [01-1] along [01-3], in 53.6 Å² and 90 atoms; the film is strained by +4.9% and +4.9% in the plane and −4.0% along its normal", "values": {"work_of_separation_J_per_m2": 2.42, "shortest_distance_across_A": 2.44, "contact_potential_eV": -1.27}, "standard_errors": {}, "definitions": {"work_of_separation_J_per_m2": "The energy to part the interface into two relaxed slabs, with the film still strained.", "shortest_distance_across_A": "The shortest distance between an atom of the substrate and one of the film.", "contact_potential_eV": "The film's work function less the substrate's, on the bare faces that join."}, "search": ["the learned potential PET-MAD, with D3's dispersion, relaxed 32 placings, and has a work of separation of 2.41 J/m² for this one", "HfC ends, before relaxing and in one cell of its face, in HfC, HfC at 2.3 Å", "PaN ends, before relaxing and in one cell of its face, in PaN, PaN at 2.5 Å"], "other_endings": [], "bonding": "shortest distance across 2.44 Å (N–Hf, the film's atom first); contacts within 1.17 times their covalent radii and 0.7 Å of both atoms' shortest: N–Hf 5.6 per nm² at 2.44–2.48 Å, Pa–C 7.5 per nm² at 2.49–2.53 Å, Pa–Hf 1.9 per nm² at 3.15 Å", "structure": {"cell_A": [[3.275, 6.551, 0.0], [-6.551, 3.275, 0.0], [0.0, 0.0, 34.56]], "symbols": "Hf C Hf C Hf C Hf C Hf C Hf C Hf C Hf C Hf C Hf C Hf C Hf C Hf C Hf C Hf C Hf C Hf C Hf C Hf C Hf C Hf C Hf C Hf C Hf C Hf C Pa N Pa N Pa N Pa N Pa N Pa N Pa N Pa N Pa N Pa N Pa N Pa N Pa N Pa N Pa N Pa N Pa N Pa N Pa N Pa N", "substrate_atoms": 50, "positions_from_the_learned_potential_A": [[-3.28, 3.28, 6.75], [-1.64, 4.91, 6.67], [-1.64, 4.91, 9.01], [-3.28, 3.27, 8.95], [-3.28, 3.28, 11.28], [-1.64, 4.91, 11.28], [-1.63, 4.92, 13.57], [-3.26, 3.27, 13.62], [-3.24, 3.35, 15.86], [-1.67, 4.97, 15.99], [-3.28, 6.55, 6.75], [-1.64, 8.19, 6.67], [-1.64, 8.19, 9.01], [-3.28, 6.55, 8.95], [-3.28, 6.55, 11.28], [-1.64, 8.19, 11.28], [-1.61, 8.2, 13.58], [-3.27, 6.56, 13.58], [-3.32, 6.56, 15.72], [-1.61, 8.23, 16.01], [3.27, 6.55, 6.75], [-4.91, 4.91, 6.67], [-4.91, 4.91, 9.01], [3.27, 6.55, 8.95], [0.0, 0.0, 11.28], [-4.91, 4.91, 11.28], [-4.9, 4.88, 13.54], [-3.28, 9.81, 13.62], [-6.52, 3.26, 15.86], [-4.89, 4.91, 15.85], [-0.0, 3.28, 6.75], [1.64, 4.91, 6.67], [1.64, 4.91, 9.01], [-0.0, 3.27, 8.95], [-0.0, 3.28, 11.28], [1.64, 4.91, 11.28], [1.63, 4.94, 13.56], [-0.01, 3.27, 13.6], [0.02, 3.22, 15.73], [1.58, 4.86, 15.99], [-0.0, 6.55, 6.75], [-1.64, 1.63, 6.67], [-1.64, 1.64, 9.01], [-0.0, 6.55, 8.95], [-0.0, 6.55, 11.28], [-1.64, 1.64, 11.28], [-1.65, 1.62, 13.57], [-0.0, 6.56, 13.65], [-0.03, 6.56, 15.93], [-1.58, 1.62, 16.04], [-2.83, 5.96, 27.83], [-0.63, 6.8, 27.89], [-0.37, 6.78, 25.54], [-2.85, 5.98, 25.61], [-2.82, 5.97, 23.17], [-0.36, 6.79, 23.17], [-0.33, 6.67, 20.8], [-2.85, 5.78, 20.86], [-2.31, 5.41, 18.4], [-0.09, 6.52, 18.38], [-4.46, 2.68, 27.83], [-2.27, 3.53, 27.89], [-2.01, 3.51, 25.54], [-4.49, 2.7, 25.61], [-4.46, 2.69, 23.17], [-2.0, 3.51, 23.17], [-2.17, 3.41, 20.8], [-4.56, 2.75, 20.88], [-1.48, 8.52, 18.4], [-3.0, 3.36, 18.3], [0.45, 4.32, 27.83], [-3.91, 8.44, 27.89], [-3.65, 8.42, 25.54], [0.43, 4.34, 25.61], [0.45, 4.33, 23.17], [-3.64, 8.42, 23.17], [-3.58, 8.52, 20.8], [0.6, 4.49, 20.95], [1.35, 4.61, 18.37], [3.03, 6.18, 18.3], [-1.19, 1.05, 27.83], [-5.55, 5.17, 27.89], [-5.29, 5.14, 25.54], [-1.21, 1.06, 25.61], [-1.18, 1.06, 23.17], [-5.28, 5.15, 23.17], [-5.25, 5.25, 20.79], [-1.21, 1.04, 20.89], [-1.28, 1.61, 18.46], [0.81, 2.47, 18.79]], "relaxed_positions_A": [[-3.28, 3.28, 6.75], [-1.64, 4.91, 6.67], [-1.64, 4.91, 9.01], [-3.28, 3.27, 8.95], [-3.28, 3.28, 11.28], [-1.64, 4.91, 11.28], [-1.63, 4.93, 13.57], [-3.26, 3.27, 13.62], [-3.23, 3.32, 15.86], [-1.67, 4.96, 16.02], [-3.28, 6.55, 6.75], [-1.64, 8.19, 6.67], [-1.64, 8.19, 9.01], [-3.28, 6.55, 8.95], [-3.28, 6.55, 11.28], [-1.64, 8.19, 11.28], [-1.62, 8.19, 13.58], [-3.28, 6.56, 13.61], [-3.32, 6.56, 15.77], [-1.62, 8.24, 16.03], [3.27, 6.55, 6.75], [-4.91, 4.91, 6.67], [-4.91, 4.91, 9.01], [3.27, 6.55, 8.95], [0.0, 0.0, 11.28], [-4.91, 4.91, 11.28], [-4.91, 4.89, 13.55], [-3.28, 9.81, 13.63], [-6.55, 3.24, 15.85], [-4.9, 4.91, 15.9], [-0.0, 3.28, 6.75], [1.64, 4.91, 6.67], [1.64, 4.91, 9.01], [-0.0, 3.27, 8.95], [0.0, 3.28, 11.28], [1.64, 4.91, 11.28], [1.63, 4.93, 13.57], [-0.01, 3.28, 13.62], [0.01, 3.24, 15.76], [1.58, 4.86, 15.98], [-0.0, 6.55, 6.75], [-1.64, 1.63, 6.67], [-1.64, 1.64, 9.01], [-0.0, 6.55, 8.95], [0.0, 6.55, 11.28], [-1.64, 1.64, 11.28], [-1.65, 1.62, 13.57], [-0.0, 6.56, 13.65], [-0.03, 6.58, 15.95], [-1.58, 1.62, 16.02], [-2.72, 5.93, 27.95], [-0.52, 6.78, 28.01], [-0.26, 6.76, 25.66], [-2.74, 5.95, 25.73], [-2.71, 5.94, 23.3], [-0.25, 6.76, 23.3], [-0.21, 6.71, 20.93], [-2.68, 5.86, 20.89], [-2.19, 5.38, 18.46], [-0.09, 6.65, 18.38], [-4.35, 2.66, 27.95], [-2.16, 3.5, 28.01], [-1.9, 3.48, 25.66], [-4.37, 2.67, 25.73], [-4.35, 2.67, 23.3], [-1.89, 3.49, 23.3], [-2.0, 3.48, 20.94], [-4.4, 2.67, 20.87], [-1.46, 8.77, 18.48], [-2.85, 3.3, 18.28], [0.56, 4.3, 27.95], [-3.8, 8.41, 28.01], [-3.54, 8.39, 25.66], [0.54, 4.31, 25.73], [0.57, 4.3, 23.3], [-3.53, 8.4, 23.3], [-3.49, 8.43, 20.95], [0.71, 4.37, 20.96], [1.25, 4.54, 18.45], [2.98, 6.1, 18.28], [-1.08, 1.02, 27.95], [-5.44, 5.14, 28.01], [-5.18, 5.12, 25.66], [-1.1, 1.04, 25.73], [-1.07, 1.03, 23.3], [-5.17, 5.12, 23.3], [-5.18, 5.2, 20.9], [-1.03, 1.11, 20.88], [-1.26, 1.51, 18.49], [0.87, 2.39, 18.85]], "largest_force_eV_per_A": 0.06}, "run_times": ["structure search with the learned potential PET-MAD and D3 (90 atoms): 174 s on 16 vCPUs (AMD EPYC).", "r²SCAN+rVV10 relaxation of a slab in our DFT code, 2 runs (40 to 90 atoms): 338 to 1,470 s each on 16 vCPUs (AMD EPYC, Intel Xeon).", "r²SCAN+rVV10 single point of a slab in our DFT code, 2 runs (40 to 90 atoms): 86 to 738 s each on 16 vCPUs (AMD EPYC).", "r²SCAN+rVV10 relaxation of a slab in our DFT code (50 atoms): 39 s on 16 vCPUs (Intel Xeon).", "r²SCAN+rVV10 single point of a slab in our DFT code (50 atoms): 20 s on 16 vCPUs (AMD EPYC)."]}